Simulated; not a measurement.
{"formula": "GeAt2", "space_group": "R-3m", "property": "refractive index and optical absorption", "method": {"name": "r²SCAN+rVV10 by independent particles, moved to HSE06's gap, without excitons, local fields, phonons or spin–orbit coupling", "program": "dft", "known_error": "In our tests on 54 crystals with direct gaps over 1.2 eV, it missed the refractive index measured below the gap by 3% on average, while Abbe numbers were about a quarter too high, and absorption near the edge was often only half the measured."}, "notes": ["Local fields would lower the index and the absorption most for light polarised perpendicular to its layers. In our tests on four layered semiconductors, that index less the one within the layers was 0.2 to 0.6 too high, so a large birefringence may be half the real one, and a small one many times too small or of the wrong sign. If p, d or f levels of At form a band edge, spin–orbit coupling mixes them, which can shrink the spread between polarisations.", "The onsets share the error of HSE06's gap. We have no test against measurement on compounds of Po or At, and in our tests on 56 of Tl, Pb or Bi, HSE06 without spin–orbit coupling missed the measured gap by 0.5 eV on average, and was usually too wide.", "Coordinates of k are in the reciprocal axes of the conventional cell.", "The remaining notes are on the crystal's structure and ground state.", "Nearly all the compounds of At from which the hull is built are copies of like elements' compounds, so a missing competing phase is likelier than usual.", "Spin–orbit coupling, left out unless a result names it, is strong in At. In our r²SCAN tests it raised four astatides' formation energies by 0.2 eV per At atom, lowered KAtF₄'s by as much, and narrowed the astatides' gaps by up to 0.9 eV.", "The gap in r²SCAN+rVV10 is typically 20 to 30% too narrow, by our tests.", "With spin–orbit coupling a gap in r²SCAN+rVV10 is usually too narrow, so it needn't be nearer the real one than the gap without."], "caution": "Some of these results are doubtful; see the notes after them.", "values": {"refractive_index_at_long_wavelengths": 3.1, "electronic_permittivity": 9.6, "refractive_index_at_589_nm": 3.72, "refractive_index_at_589_nm_by_polarisation": {"across c": 3.81, "along c": 3.52}, "birefringence_at_long_wavelengths": 0.122, "birefringence_at_589_nm": 0.289, "abbe_number": null, "onset_of_direct_absorption_at_1_per_μm_eV": 2.07, "onset_above_band_gap_eV": 0.31, "onset_of_direct_absorption_at_10_per_μm_eV": 2.52, "direct_absorption_at_589_nm_per_μm": 1.1, "efficiency_of_an_ideal_solar_cell_0.5_μm_thick_by_direct_absorption_percent": 20.0}, "structure": {"cell": {"a": 4.309, "c": 21.278}, "sites": [["Ge", "3a", 0, 0, 0], ["At", "6c", 0, 0, 0.2479]], "relaxed_in": "r²SCAN+rVV10", "starting_structure": "a guess, made by putting other elements into another crystal's structure, with its cell estimated from like compounds, by learned potentials and a fit to DFT's volumes"}, "ground_state": {"method": "r²SCAN+rVV10", "program": "dft", "energy_above_hull_meV_per_atom": 0, "magnetic_order": "none"}, "notes_on_the_results": {"notes": ["Every transition is moved up by 0.31 eV, which makes the least direct gap 1.79 eV, as in HSE06. The band gap in HSE06 is 1.76 eV, and without phonons nothing is absorbed between the two.", "The transition across r²SCAN+rVV10's least direct gap, at the zone-boundary point k = (0, 0, 1.5), is allowed: its Kane energy 2|p|²/m is 1.26 eV, as a mean over polarisations (0.00 across c and 3.8 along c).", "Some polarisation reaches 1 per μm at 1.83 eV, and at 2.24 eV all of them do, a spread of 0.41 eV. By axis, it is first reached at 2.24 eV across c and 1.83 eV along c.", "Up to 9 eV, the mean ε₂, smoothed by 0.1 eV, has peaks of 24 at 3.7 eV, 2.6 at 6.7 eV and 4.9 at 8.6 eV.", "Light of 589 nm lies above the direct gap, so the index there is the real part of a complex one, which we haven't tested and which can change fast with the wavelength. The mean index rises by 0.5514 from 656 to 486 nm, for an Abbe number of 4.9, which doesn't count, since the crystal absorbs at or near those wavelengths.", "Sunlight (AM1.5G) offers 20.8 mA/cm² above the band gap of 1.76 eV, of which a film 500 nm thick on a mirror, with no reflection at its front, absorbs 15.0. With only the radiative loss of a perfect absorber with that gap, a film's efficiency would be 20.0%.", "Spin–orbit coupling, which is left out, narrows the least direct gap by 0.68 eV, and may move the onsets by as much. The absorption at 589 nm could then be much stronger. A solar cell's efficiency could be far from this one."]}, "run_times": {"this_property": ["HSE06 single point with band energies (3 atoms, 196 k-points, bands at 2 k-points): 34 s on 16 vCPUs (Intel Xeon).", "r²SCAN+rVV10 single point with independent-particle optics, 2 runs (3 atoms, 196 k-points): 21 s (1 k-point for the optics, 7 empty bands) and 6.2 min (20 empty bands, k·p interpolation between the k-points) on 4 vCPUs (Intel Xeon).", "Together these used 35 vCPU-minutes."]}}